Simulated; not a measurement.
{"formula": "Ba2CaReO6", "space_group": "P-1", "property": "altermagnetism and spin splitting", "method": {"name": "r²SCAN", "program": "dft", "known_error": "Its classing of a given order agreed with a second analysis for all 137 antiferromagnets in our tests, so it is as sure as the calculated order and structure."}, "notes": ["These values belong to the calculated collinear order, which may well not be the real one, and another order would have others.", "The values leave out spin–orbit coupling.", "The remaining notes are on the crystal's structure and ground state.", "The crystal's structure is within 0.1 Å of space group R-3.", "The ground state's two gaps alone don't show whether spin–orbit coupling has inverted the bands.", "The magnetic orders were compared without spin–orbit coupling, which is strong on Re, and can change which is lowest.", "r²SCAN can choose the wrong magnetic order, or give one to a crystal that really has none."], "caution": "The crystal's structure or ground state is in some doubt; see the notes after the results.", "structure": {"cell": {"a": 5.902, "b": 5.903, "c": 5.905, "alpha": 60.42, "beta": 60.38, "gamma": 60.36}, "sites": [["Ba", "2i", 0.2501, 0.2501, 0.2503], ["Ca", "1a", 0, 0, 0], ["Re", "1h", 0.5, 0.5, 0.5], ["O", "2i", 0.2517, 0.2912, 0.7331], ["O", "2i", 0.2704, 0.7508, 0.7061], ["O", "2i", 0.2903, 0.7276, 0.2528]], "relaxed_in": "r²SCAN", "starting_structure": "a measured one from the Crystallography Open Database"}, "values": {"is_altermagnet": false, "largest_spin_moment_within_a_sphere_μB": 0.38}, "ground_state": {"method": "r²SCAN", "program": "dft", "energy_above_hull_meV_per_atom": 0, "magnetic_order": "antiferromagnetic", "kind_of_order_is_decided_in_this_method": false}, "notes_on_the_results": {"notes": ["In the calculated order, spins are opposed in 1/3 of the Re–Re pairs at 5.90 Å and in 2/3 at 5.94 Å. The real crystal's pattern can be another.", "It isn't an altermagnet, since a translation takes one spin's atoms to the other's, which makes the two spins' bands the same at every k-point. None of the orders that were searched is one.", "The remaining notes are on the crystal's structure and ground state.", "The crystal's relaxation began in space group I4/m with 10 atoms in the primitive cell, and didn't keep that symmetry.", "Without a U, the gap in r²SCAN of a compound with moments on an open d shell can be several times too narrow."]}}